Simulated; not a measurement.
{"formula": "HfIr3", "space_group": "Pm-3m", "property": "relaxed structure and formation energy", "method": {"name": "r²SCAN", "program": "dft", "known_error": "On alloys and other crystals with few anions or none in our tests, it missed measured formation enthalpies by 0.05 eV per atom and volumes by 1.5% on average."}, "notes": ["A learned potential took the relaxation's first steps, and DFT finished it. No distortion of lower symmetry was looked for, except any that an order of spins or orbitals brings, so the crystal may be unstable against one.", "The values with spin–orbit coupling rest on a further run, with no atom moved. All the others leave it out.", "The hull is built from a list of measured and predicted phases of these elements, in the same method. Most of those were relaxed by a learned potential and then loosely by DFT, which in a few left the potential's cell as it was.", "In our tests the cohesive energies of 22 transition metals missed by 0.4 eV per atom on average, and a compound carries its elements' errors in proportion.", "The states at the Fermi level are averaged over about 0.1 eV.", "The formation energy is relative to hcp Hf and fcc Ir.", "Our list of phases has no other structure of this formula, so none was compared."], "structure": {"cell": {"a": 3.942}, "sites": [["Hf", "1a", 0, 0, 0], ["Ir", "3c", 0, 0.5, 0.5]], "relaxed_in": "r²SCAN", "before_relaxation": {"source": "a measured one from the Crystallography Open Database", "space_group": "Pm-3m", "cell": {"a": 3.926}, "sites": [["Hf", "1a", 0, 0, 0], ["Ir", "3c", 0, 0.5, 0.5]]}}, "values": {"formation_energy_eV_per_atom": -0.848, "energy_above_hull_meV_per_atom": 0, "cohesive_energy_eV_per_atom": 7.78, "band_gap_eV": 0.0, "states_at_fermi_level_per_eV_per_atom": 0.66, "unenhanced_sommerfeld_coefficient_mJ_per_K2_per_mol_of_atoms": 1.55, "density_g_per_cm3": 20.47, "volume_Å3_per_atom": 15.32, "magnetic_order": "none", "formation_energy_with_spin_orbit_eV_per_atom": -0.845, "band_gap_with_spin_orbit_eV": 0.0, "states_at_fermi_level_with_spin_orbit_per_eV_per_atom": 0.67, "dimensions_of_bonding": 3, "is_polar": false, "nearest_neighbours_Å": {"Hf–Ir": 2.79}, "neighbours": {"Hf": "12 Ir at 2.79 Å [cuboctahedron]", "Ir": "4 Hf at 2.79 Å and 8 Ir at 2.79 Å [cuboctahedron]"}, "shortest_distances_of_other_pairs_Å": {"Hf–Hf": 3.94}, "lowest_mixture_of_other_formulas": [{"formula": "HfIr2", "space_group": "I4_1/amd", "share_of_atoms": 0.6, "formation_energy_eV_per_atom": -0.923, "structure_is_from": "OQMD"}, {"formula": "HfIr7", "space_group": "Fm-3m", "share_of_atoms": 0.4, "formation_energy_eV_per_atom": -0.413, "structure_is_from": "Alexandria"}], "energy_above_that_mixture_meV_per_atom": -129}, "measured": ["Measured at an unlisted temperature: a = 3.926 Å (Zeitschrift für Metallkunde 55, 704, 1964; COD 1522740). The relaxed volume is 1.2% larger.", "The measured bulk modulus is 279 GPa, by x-ray diffraction under pressure (Halevy et al., Journal of Physics: Conference Series, 2010).", "Measured: volume 15.23 Å³/atom (diffraction).", "Measured: volume 15.13 Å³/atom (diffraction)."], "notes_on_the_results": {"notes": ["The relaxed crystal is itself among the listed phases, one from the Materials Project, and the Materials Project or the COD lists a sample in its space group.", "No lower state came from starting with parallel or opposed spins."]}, "run_times": {"relaxation_and_ground_state": ["r²SCAN single point, 11 runs: from 1 s (4 atoms, 500 k-points, light settings) to 43 s (8 atoms, 432 k-points, spin-polarised, light settings) on 4 vCPUs (AMD EPYC), summing to 2.0 min.", "r²SCAN relaxation, 2 runs (4 atoms, 4 steps): 11 s (686 k-points) and 25 s (3,456 k-points) on 4 vCPUs (AMD EPYC).", "r²SCAN single point with band energies (4 atoms, 686 k-points, bands at 140 k-points): 4 s on 4 vCPUs (AMD EPYC).", "r²SCAN single point with density of states (4 atoms, 2,916 k-points): 5 s on 4 vCPUs (AMD EPYC).", "r²SCAN+SOC single point with density of states (4 atoms, 2,916 k-points): 31 s on 16 vCPUs (Intel Xeon).", "Together these used 19 vCPU-minutes."]}}